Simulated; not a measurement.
{"formula": "AgBiPtTe3", "space_group": "Pnma", "property": "relaxed structure and formation energy", "method": {"name": "r²SCAN+rVV10", "program": "dft"}, "notes": ["The hull is built from a list of measured and predicted phases of these elements, in the same method. Most of those were relaxed by a learned potential and then loosely by DFT, which in a few left the potential's cell as it was.", "In our tests the cohesive energies of 22 transition metals missed by 0.4 eV per atom on average, and a compound carries its elements' errors in proportion.", "Without spin–orbit coupling, which lowers free atoms of Tl, Pb, Bi and Po, the cohesive energy is too high.", "The states at the Fermi level are averaged over about 0.1 eV.", "A label such as Te1 counts that element's sites, in the structure's order.", "Our list of phases has no other structure of this formula, so none was compared.", "r²SCAN+rVV10 puts Cu's and Ag's filled d levels too high, so such a compound's gap is typically 0.6 to 1.1 eV too narrow, and can close."], "structure": {"cell": {"a": 14.6, "b": 8.438, "c": 5.303}, "sites": [["Ag", "4c", 0.2336, 0.25, 0.4868], ["Bi", "4c", 0.4184, 0.25, 0.171], ["Pt", "4a", 0, 0, 0], ["Te", "4c", 0.0601, 0.25, 0.7491], ["Te", "8d", 0.1563, 0.5194, 0.2479]], "relaxed_in": "r²SCAN+rVV10", "before_relaxation": {"source": "a calculated one from the Open Quantum Materials Database", "space_group": "P2_12_12_1", "cell": {"a": 5.34, "b": 8.552, "c": 14.774}, "sites": [["Ag", "4a", 0.0144, 0.0037, 0.481], ["Bi", "4a", 0.1723, 0.0144, 0.1676], ["Pt", "4a", 0, 0.2356, 0.7503], ["Te", "4a", 0.2453, 0.2604, 0.9062], ["Te", "4a", 0.2489, 0.2832, 0.4047], ["Te", "4a", 0.249, 0.5142, 0.1911]]}}, "values": {"formation_energy_eV_per_atom": -0.232, "energy_above_hull_meV_per_atom": 65, "cohesive_energy_eV_per_atom": 3.46, "band_gap_eV": 0.0, "states_at_fermi_level_per_eV_per_atom": 0.18, "unenhanced_sommerfeld_coefficient_mJ_per_K2_per_mol_of_atoms": 0.42, "density_g_per_cm3": 9.1, "volume_Å3_per_atom": 27.22, "magnetic_order": "none", "formation_energy_with_spin_orbit_eV_per_atom": -0.193, "band_gap_with_spin_orbit_eV": 0.0, "states_at_fermi_level_with_spin_orbit_per_eV_per_atom": 0.23, "dimensions_of_bonding": 3, "is_polar": false, "nearest_neighbours_Å": {"Pt–Te": 2.64, "Ag–Te": 2.84, "Bi–Pt": 2.99}, "neighbours": {"Ag": "5 Te (2 at 2.84, 2 at 2.88 and 1 at 2.89 Å) and 1 Bi at 3.17 Å", "Bi": "2 Pt at 2.99 Å, 3 Te (1 at 3.04 and 2 at 3.16 Å) and 1 Ag at 3.17 Å [3 more Te at 3.71 to 3.79 Å]", "Pt": "4 Te at 2.64 Å and 2 Bi at 2.99 Å", "Te1": "2 Pt at 2.64 Å, 1 Ag at 2.89 Å and 1 Bi at 3.04 Å", "Te2": "1 Pt at 2.64 Å, 2 Ag at 2.84 and 2.88 Å and 1 Bi at 3.16 Å"}, "lowest_mixture_of_other_formulas": [{"formula": "PtTe2", "space_group": "P-3m1", "share_of_atoms": 0.4, "formation_energy_eV_per_atom": -0.427, "structure_is_from": "the Materials Project"}, {"formula": "Bi2Te3", "space_group": "R-3m", "share_of_atoms": 0.333, "formation_energy_eV_per_atom": -0.268, "structure_is_from": "the Materials Project"}, {"formula": "Ag", "share_of_atoms": 0.167}, {"formula": "BiPtTe", "space_group": "P2_13", "share_of_atoms": 0.1, "formation_energy_eV_per_atom": -0.368, "structure_is_from": "the Materials Project"}], "energy_above_that_mixture_meV_per_atom": 65}, "notes_on_the_results": {"notes": ["DFT reaches this structure both by itself and after a learned potential has taken the relaxation's first steps. No distortion of lower symmetry was looked for, except any that an order of spins or orbitals brings, so the crystal may be unstable against one.", "The values with spin–orbit coupling rest on a further run, with no atom moved. All the others leave it out. In our tests on four compounds of Pb, formation energies lay 0.12 eV per atom below measured enthalpies on average without the coupling, and 0.03 below with it. The coupling's change in the states at the Fermi level is only rough, above all near a band's edge, since its tetrahedra aren't corrected for the bands' curvature.", "The crystal's relaxation began in space group P2_12_12_1 with 24 atoms in the primitive cell, and ended within 0.03 Å of the higher symmetry of space group Pnma.", "Through its 5 Te, Ag shares an edge with 1 Bi, and corners with 4 Ag (Ag–Te–Ag 122°), 3 Bi and 6 Pt. Through its 3 Te, Bi shares edges with 1 Ag and 2 Pt, and corners with 3 Ag. Through its 4 Te, Pt shares edges with 2 Bi, and corners with 6 Ag and 2 Pt (Pt–Te–Pt 106°).", "The formation energy is relative to fcc Ag, rhombohedral Bi, fcc Pt and trigonal Te.", "No lower state came from starting with parallel spins.", "It has no gap, as the valence and conduction bands overlap, by at least 0.39 eV.", "With spin–orbit coupling it has no gap, as the valence and conduction bands overlap by at least 0.21 eV. Without it there is none, as they overlap by at least 0.39 eV. The two overlaps come from different k-points, so a change in them needn't all be the coupling's."], "on_the_method": {"known_error": "On compounds with a large volume per atom in our tests, it missed measured formation enthalpies by 0.06 eV per atom and volumes by 1.7% on average. Its competing phases and elements may have used any of our builds. Put on one zero, their energies agreed within 0.13 meV per atom in nine of ten, but about one magnetic run in fifty ended in another state."}}, "run_times": {"relaxation_and_ground_state": ["The learned potential PET-MAD, first guess at the structure, which DFT may not use (24 atoms): 16 s on 4 vCPUs (AMD EPYC).", "r²SCAN+rVV10 single point, 5 runs (24 atoms): from 11 s (16 k-points, spin-polarised) to 53 s (60 k-points, spin-polarised, light settings) on 16 vCPUs, summing to 2.5 min.", "r²SCAN+rVV10 relaxation, 4 runs (24 atoms): from 46 s (30 k-points, 6 steps) to 2.1 min (60 k-points, 5 steps) on 16 vCPUs, summing to 6.0 min.", "r²SCAN+rVV10 single point with band energies, 3 runs (24 atoms, 72 k-points): from 53 s (bands at 34 k-points) to 3.4 min (bands at 100 k-points) on 16 vCPUs (Intel Xeon), summing to 5.3 min.", "r²SCAN+rVV10 single point with density of states (24 atoms, 30 k-points, 240-point k-mesh for the density of states): 62 s on 16 vCPUs (Intel Xeon).", "r²SCAN+rVV10+SOC single point with density of states (24 atoms, 30 k-points, 240-point k-mesh for the density of states): 3.8 min on 16 vCPUs (Intel Xeon).", "r²SCAN+rVV10+SOC single point with band energies (24 atoms, 30 k-points, bands at 16 k-points): 2.1 min on 16 vCPUs (Intel Xeon).", "Together these used 5.6 vCPU-hours."]}}